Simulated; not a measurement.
{"formula": "SrMg9Ga2", "space_group": "I4_1/amd", "property": "relaxed structure and formation energy", "method": {"name": "r²SCAN", "program": "dft", "known_error": "On alloys and other crystals with few anions or none in our tests, it missed measured formation enthalpies by 0.05 eV per atom and volumes by 1.5% on average. Its competing phases and elements may have used any of our builds. Put on one zero, their energies agreed within 0.13 meV per atom in nine of ten, but about one magnetic run in fifty ended in another state."}, "notes": ["A learned potential took the relaxation's first steps, and DFT finished it. No distortion of lower symmetry was looked for, except any that an order of spins or orbitals brings, so the crystal may be unstable against one.", "The hull is built from a list of measured and predicted phases of these elements, in the same method. Most of those were relaxed by a learned potential and then loosely by DFT, which in a few left the potential's cell as it was.", "The states at the Fermi level are averaged over about 0.1 eV.", "A label such as Mg1 counts that element's sites, in the structure's order.", "The formation energy is relative to fcc Sr (ferromagnetic in r²SCAN, unlike the real metal; the moments lower that metal by about 8 meV per Sr atom), hcp Mg and α-Ga.", "Our list of phases has no other structure of this formula, so none was compared."], "values": {"formation_energy_eV_per_atom": -0.132, "energy_above_hull_meV_per_atom": 31, "cohesive_energy_eV_per_atom": 2.04, "band_gap_eV": 0.0, "states_at_fermi_level_per_eV_per_atom": 0.47, "unenhanced_sommerfeld_coefficient_mJ_per_K2_per_mol_of_atoms": 1.1, "density_g_per_cm3": 2.65, "volume_Å3_per_atom": 23.29, "magnetic_order": "none", "dimensions_of_bonding": 3, "is_polar": false, "nearest_neighbours_Å": {"Mg–Ga": 2.89, "Sr–Mg": 3.7}, "neighbours": {"Sr": "18 Mg (8 at 3.70, 2 at 3.85 and 8 at 3.94 Å)", "Mg1": "4 Ga at 3.16 Å, 8 Mg at 3.18 Å and 2 Sr at 3.85 Å", "Mg2": "2 Ga at 2.89 and 2.90 Å, 8 Mg at 2.97 to 3.21 Å and 2 Sr at 3.70 and 3.94 Å", "Ga": "10 Mg (4 at 2.89, 4 at 2.90 and 2 at 3.16 Å)"}, "lowest_mixture_of_other_formulas": [{"formula": "Mg", "share_of_atoms": 0.583}, {"formula": "SrMg2Ga2", "space_group": "I4/mmm", "share_of_atoms": 0.417, "formation_energy_eV_per_atom": -0.39, "structure_is_from": "OQMD"}], "energy_above_that_mixture_meV_per_atom": 31}, "structure": {"origin_choice": 2, "cell": {"a": 12.046, "c": 7.703}, "sites": [["Sr", "4a", 0, 0.75, 0.125], ["Mg", "4b", 0, 0.25, 0.375], ["Mg", "32i", 0.1231, 0.0502, 0.1857], ["Ga", "8d", 0, 0, 0.5]], "relaxed_in": "r²SCAN", "before_relaxation": {"source": "a calculated one from the Alexandria database", "space_group": "I4_1/amd", "origin_choice": 2, "cell": {"a": 12.13, "c": 7.719}, "sites": [["Sr", "4a", 0, 0.75, 0.125], ["Mg", "4b", 0, 0.25, 0.375], ["Mg", "32i", 0.1228, 0.0509, 0.1843], ["Ga", "8d", 0, 0, 0.5]]}}, "notes_on_the_results": {"notes": ["The relaxed crystal is itself among the listed phases, one from Alexandria.", "No moments survive from a start with parallel spins."]}, "run_times": {"relaxation_and_ground_state": ["The learned potential PET-MAD, first guess at the structure, which DFT may not use (24 atoms): 15 s on 4 vCPUs (AMD EPYC).", "r²SCAN single point, 2 runs (24 atoms): 33 s (3×3×3 k-mesh, spin-polarised) and 38 s (81 k-points, light settings) on 4 vCPUs (Intel Xeon).", "r²SCAN single point, 2 runs (24 atoms): 9 s (81 k-points, spin-polarised, light settings) and 31 s (160 k-points) on 16 vCPUs.", "r²SCAN relaxation, 2 runs (24 atoms, 4 steps): 11 s (81 k-points) and 12 s (160 k-points) on 16 vCPUs (AMD EPYC).", "r²SCAN single point with band energies (24 atoms, 96 k-points, bands at 51 k-points): 17 s on 16 vCPUs (AMD EPYC).", "Together these used 27 vCPU-minutes."]}}